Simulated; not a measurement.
{"formula": "Bi3InMo2O12", "space_group": "C2/c", "property": "point defect", "of": {"defect": "Sn on In's site"}, "method": {"name": "HSE06 supercell at one k-point, with the atoms held where r²SCAN left them after a search in PBEsol, and corrected for its size", "program": "VASP 6.6.1, with our DFT code for the band gap and the permittivities, and pydefect 0.10.1 for the correction"}, "notes": ["Charges from +1 to −1 were calculated, in a supercell of 72 atoms whose images lie 10.6 Å apart. There, at one mean-value k-point, away from Γ, VASP relaxed eleven defect structures with PBEsol, and then, with r²SCAN, the best at each charge that the defect held. A relaxation stops, often at its first step in the second functional, once it is predicted to gain under 4 meV more in the first or 8 meV in the second, and that gain is counted. One that runs out of steps may have up to 50 meV left. The size correction (after Kumagai and Oba) uses a static permittivity of 21 to 27 by axis.", "Only the nearest neighbours are listed, so longer bonds may be left out.", "In such a compound of Bi and Mo, HSE06's gap may be too wide as well as too narrow, and the levels' depths err with it.", "The remaining notes are on the crystal's structure and ground state.", "With spin–orbit coupling a gap in r²SCAN is usually too narrow, so it needn't be nearer the real one than the gap without."], "caution": "Some of these results are doubtful; see the notes after them.", "structure": {"cell": {"a": 17.058, "b": 11.62, "c": 5.37, "beta": 104.87}, "sites": [["Bi", "4e", 0, 0.1601, 0.25], ["Bi", "8f", 0.1563, 0.3822, 0.4352], ["In", "4e", 0, 0.5937, 0.25], ["Mo", "8f", 0.1683, 0.1276, 0.9274], ["O", "8f", 0.0516, 0.2921, 0.5255], ["O", "8f", 0.0854, 0.477, 0.0869], ["O", "8f", 0.0957, 0.0428, 0.7197], ["O", "8f", 0.1159, 0.2146, 0.118], ["O", "8f", 0.2163, 0.2126, 0.7381], ["O", "8f", 0.2466, 0.045, 0.1326]], "relaxed_in": "r²SCAN", "starting_structure": "a guess, made by putting other elements into another crystal's structure, and relaxing or resizing it with learned potentials"}, "values": {"host_band_gap_eV": 3.96, "stable_charges": null, "transition_levels": [{"charges": "+1/0", "above_valence_band_eV": null, "below_conduction_band_eV": null}, {"charges": "0/-1", "above_valence_band_eV": null, "below_conduction_band_eV": null}]}, "ground_state": {"method": "r²SCAN", "program": "our DFT code", "energy_above_hull_meV_per_atom": 0, "magnetic_order": "none"}, "notes_on_the_results": {"notes": ["VASP then ran HSE06 on three of the defect's structures and on the perfect cell, with the atoms held. Those are the states that were stable in r²SCAN or might become so, and the hybrid hasn't tested any other charge. The valence-band top is the perfect cell's highest level, moved by r²SCAN's step from its k-point to the true top, and the gap of 4.0 eV is HSE06's by our DFT code. These values leave out spin–orbit coupling, which narrows the ground state's gap by 0.15 eV.", "As the Fermi level rises through the gap, the defect's charge seems to go from +1 to 0, then −1. (+1/0) isn't settled: at a charge of 0, the study in r²SCAN, with self-interaction taken out, traps its electron, and the hybrid binds it less than that study does, and by under 0.6 eV if at all, on a structure from that study. Whatever that state's energy, the charges +1 and −1 cross 3.61 eV above the valence-band top and 0.34 eV below the conduction-band bottom, so the donor level is at least that deep. (0/−1) isn't settled: at a charge of 0, the study in r²SCAN, with self-interaction taken out, traps its electron, and the hybrid binds it less than that study does, and by under 0.6 eV if at all, on a structure from that study. The charge of −1 may not be stable at all, since the state at a charge of 0 may lie lower.", "Counting from the valence-band top, the study from r²SCAN's energies, in the same gap, has (+1/0) at 3.18 eV. That study's energy at a charge of 0 isn't plain r²SCAN's, whose self-interaction tends to spread a carrier. The trapped electron's energy is taken from its orbital, as calculated in the same structure without that carrier.", "At a charge of +1, it has 6 O at 2.07 to 2.21 Å, where In had 6 O at 2.13 to 2.32 Å. At a charge of −1, it has 6 O at 2.26 to 2.70 Å, where In had 6 O at 2.13 to 2.32 Å.", "With self-interaction taken out, the study in r²SCAN traps an electron 0.78 eV from the conduction-band bottom, at a charge of 0. Methods can differ by half an eV or more on such a carrier, even on one structure.", "These further numbers aren't settled. A state at a charge of 0 isn't counted, since a carrier is bound less than in r²SCAN with its self-interaction taken out. If it is counted, then by HSE06's own states, at +1, 0 and −1, (+1/0) lies 0.42 eV below the conduction-band bottom, and (0/−1) lies 0.26 eV below the conduction-band bottom.", "No starting structure put a second electron into the first one's distortion, so a state with two may lie lower than any here, which would deepen its level or add one.", "The remaining notes are on the crystal's structure and ground state.", "The ground state's band edges weren't searched for again with spin–orbit coupling, so its gap with that may be too wide.", "Without spin–orbit coupling, a wide gap in r²SCAN of an oxide of Bi is typically within about 10% of the measured edge of absorption."], "on_the_method": {"known_error": "Twenty donors' levels were 0.13 eV from measured ones on average, but the eight deeper than 0.1 eV were 0.3 off and the worst 1.2."}}, "run_times": {"this_property": ["Our DFT code, r²SCAN single point (36 atoms, 24 k-points): 15 s on 4 vCPUs (AMD EPYC).", "Our DFT code, r²SCAN single point (36 atoms, 105 k-points): 13 s on 16 vCPUs (AMD EPYC).", "Our DFT code, HSE06 single point with band energies (36 atoms, 12 k-points, bands at 4 k-points): 4.5 min on 16 vCPUs (Intel Xeon).", "Our DFT code, r²SCAN single point with band energies (36 atoms, 45 k-points, bands at 4 k-points): 21 s on 16 vCPUs (Intel Xeon).", "Our DFT code, r²SCAN DFPT Γ-point phonons, permittivity and Born charges with their ground state (36 atoms, 24 k-points, further k-points of its own for the field's response): 4.0 min on 16 vCPUs (Intel Xeon).", "pydefect, finite-size charge corrections, 16 runs: 2 to 3 s each on 4 vCPUs, summing to 35 s.", "Its runs, timed or not, include those on the perfect crystal, and the semilocal search for the defect's structures."]}}